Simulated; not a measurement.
{"formula": "Y2Cu2O2SeS", "space_group": "P4mm", "property": "Pockels effect", "method": {"name": "r²SCAN perturbation theory for χ⁽²⁾, the Raman tensors, the Born charges and the vibrations at Γ, in a clamped cell at 0 K and at low optical frequency", "program": "The DFT code, with our own scripts for combining those by Veithen, Gonze and Ghosez's formula", "known_error": "In our tests on ten bulk crystals with gaps over 1.5 eV in r²SCAN, a main entry was typically 16% from the measured one and 0.6 to 1.3 times it, but three or four times off against films of AlN and GaN, and other entries were rougher."}, "notes": ["r is in Voigt's notation, with x, y and z along a, b and c. Symmetry gives the entries that aren't listed, and all change sign in the inverted crystal.", "Each largest value is over all polarisations of the light and directions of the field. The field's sense, which isn't given, is the one that makes r positive, and its parts' signs follow that.", "A field E changes the refractive index n by −n³rE/2.", "Copper's filled 3d levels lie too high in r²SCAN, which often makes the gap far too narrow, so the electrons' response may be several times too large.", "The remaining notes are on the crystal's structure and ground state.", "r²SCAN puts Cu's and Ag's filled d levels too high, so such a compound's gap is typically 0.6 to 1.1 eV too narrow, and can close."], "structure": {"cell": {"a": 3.842, "c": 8.544}, "sites": [["Y", "1a", 0, 0, 0], ["Y", "1b", 0.5, 0.5, 0.2635], ["Cu", "2c", 0.5, 0, 0.6544], ["O", "2c", 0.5, 0, 0.1316], ["Se", "1a", 0, 0, 0.46], ["S", "1b", 0.5, 0.5, 0.8146]], "relaxed_in": "r²SCAN", "starting_structure": "a calculated one from the Open Quantum Materials Database"}, "values": {"largest_r_pm_per_V": 1.1, "largest_n3r_pm_per_V": 18.0, "largest_n3r_over_the_permittivity_along_the_field_pm_per_V": 1.0, "of_the_largest_r": {"light_polarised": "at θ = 38° from z, at any φ", "field": "at θ = 55° from z and at the light's φ", "electrons_part_pm_per_V": 0.11, "ions_part_pm_per_V": 0.99, "clamped_permittivity_along_the_field": 20.1, "vibrations_that_give_most": [{"frequency_cm-1": 209, "part_pm_per_V": 0.28, "kinetic_energy": "71% on S and 22% on Cu"}, {"frequency_cm-1": 84, "part_pm_per_V": 0.28, "kinetic_energy": "74% on Cu, 13% on Se and 13% on S"}, {"frequency_cm-1": 266, "part_pm_per_V": 0.15, "kinetic_energy": "48% on S and 43% on Y"}]}, "of_the_largest_n3r_over_the_permittivity": {"light_polarised": "at θ = 32° from z, at any φ", "field": "at θ = 26° from z and at the light's φ", "refractive_index": 2.505, "r_pm_per_V": 0.99, "electrons_part_pm_per_V": 0.12, "ions_part_pm_per_V": 0.86, "clamped_permittivity_along_the_field": 15.6, "vibrations_that_give_most": [{"frequency_cm-1": 266, "part_pm_per_V": 0.3, "kinetic_energy": "48% on S and 43% on Y"}, {"frequency_cm-1": 209, "part_pm_per_V": 0.14, "kinetic_energy": "71% on S and 22% on Cu"}]}, "r_pm_per_V": {"r51": 0.93, "r33": 0.88, "r13": 0.23}, "electrons_parts_pm_per_V": {"r51": 0.06, "r33": 0.13, "r13": 0.05}, "ions_parts_pm_per_V": {"r51": 0.86, "r33": 0.75, "r13": 0.18}, "refractive_indices_for_light_polarised": {"across c": 2.665, "along c": 2.448}}, "ground_state": {"method": "r²SCAN", "program": "dft", "energy_above_hull_meV_per_atom": 42, "magnetic_order": "none"}, "notes_on_the_results": {"notes": ["The electrons' response keeps r²SCAN's own gap, which is about 1.9 eV on its k-mesh, though a mesh can miss the band edges. The cell is clamped, as above its acoustic resonances, so the part that a piezoelectric strain adds is left out.", "The product n³r is largest for about the same light and field as r."]}, "run_times": {"this_property": ["r²SCAN DFPT Raman tensors and χ⁽²⁾ with their ground state (8 atoms, 108 k-points, 324-point k-mesh for the density and further k-points of its own for the field's response): 2.7 min on 16 vCPUs (AMD EPYC).", "r²SCAN DFPT Γ-point phonons, permittivity and Born charges with their ground state (8 atoms, 128 k-points, further k-points of its own for the field's response): 32 s on 16 vCPUs (AMD EPYC).", "Together these used 52 vCPU-minutes."]}}